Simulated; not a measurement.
{"formula": "Ca2Fe2O5", "space_group": "Pnma", "property": "the elastic constants, and the bulk, shear and Young's moduli", "method": {"name": "small strains, starting from the crystal as relaxed in optB88-vdW", "program": "VASP 6.6.1", "run_in": "optB88-vdW", "as_run": ["VASP strained the relaxed crystal, in optB88-vdW."], "in_general": "The cell is strained slightly along each independent direction, its atoms are relaxed, and the elastic constants are read from the stresses, in the ground state's own method and magnetic order. The moduli are Hill's means for a dense polycrystal at 0 K. They say how a perfect crystal gives at first, and nothing of when it yields or breaks. Our DFT code, VASP or ABINIT gives the forces and stresses, and our own scripts fit the constants to them. Outside our DFT code they also relax the atoms, and they correct VASP's stress for its cutoff."}, "notes": ["VASP strained the relaxed crystal, in optB88-vdW."], "values": {"bulk_modulus_in_GPa": 128, "shear_modulus_in_GPa": 50, "Young's_modulus_in_GPa": 132}, "structure": {"cell": {"a": 5.452, "b": 14.735, "c": 5.544}, "sites": [["Ca", "8d", 0.0356, 0.1101, 0.4839], ["Fe", "4a", 0, 0, 0], ["Fe", "4c", 0.0537, 0.25, 0.941], ["O", "4c", 0.3953, 0.25, 0.8674], ["O", "8d", 0.0289, 0.6404, 0.9209], ["O", "8d", 0.2204, 0.5197, 0.2784]], "relaxed_in": "optB88-vdW", "starting_structure": "a measured one from the Crystallography Open Database"}, "notes_on_the_results": {"notes": ["Elastic constants in GPa (atoms relaxed under strains of about 1%, x along a and y in the plane of a and b): C₁₁ = 187, C₁₂ = 94.7, C₁₃ = 90.6, C₂₂ = 190, C₂₃ = 103, C₃₃ = 197, C₄₄ = 59.6, C₅₅ = 39.7, C₆₆ = 56.8.", "A polycrystal, by Hill's mean: bulk modulus 128 GPa, shear modulus 49.8 GPa, Young's modulus 132 GPa, Poisson's ratio 0.33."]}, "run_times": {"this_calculation": ["The learned potential PET-OMat, finite-difference Hessian to precondition DFT's relaxation, 7 runs (36 atoms): 13 to 17 s each on 4 vCPUs (AMD EPYC), summing to 1.8 min.", "VASP, optB88-vdW relaxation in a fixed cell for the elastic constants, 7 runs (36 atoms, 400 k-points, spin-polarised): from 2.4 h (3 steps) to 9.4 h (7 steps) on 32 vCPUs, summing to 39 h.", "Together these used 1237 vCPU-hours."]}}